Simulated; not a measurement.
{"formula": "Mg3Ag4Zn2", "space_group": "C2/m", "property": "relaxed structure and formation energy", "method": {"name": "r²SCAN", "program": "dft", "known_error": "On alloys and other crystals with few anions or none in our tests, it missed measured formation enthalpies by 0.05 eV per atom and volumes by 1.5% on average. Its competing phases and elements may have used any of our builds. Put on one zero, their energies agreed within 0.13 meV per atom in nine of ten, but about one magnetic run in fifty ended in another state."}, "notes": ["A learned potential took the relaxation's first steps, and DFT finished it. No distortion of lower symmetry was looked for, except any that an order of spins or orbitals brings, so the crystal may be unstable against one.", "The hull is built from a list of measured and predicted phases of these elements, in the same method. Most of those were relaxed by a learned potential and then loosely by DFT, which in a few left the potential's cell as it was.", "In our tests the cohesive energies of 22 transition metals missed by 0.4 eV per atom on average, and a compound carries its elements' errors in proportion.", "The states at the Fermi level are averaged over about 0.1 eV.", "A label such as Mg1 counts that element's sites, in the structure's order.", "The formation energy is relative to hcp Mg, fcc Ag and hcp Zn.", "Our list of phases has no other structure of this formula, so none was compared."], "structure": {"cell": {"a": 7.924, "b": 4.565, "c": 8.447, "beta": 89.74}, "sites": [["Mg", "2a", 0, 0, 0], ["Mg", "4i", 0.3333, 0, 0.5719], ["Ag", "4i", 0.0003, 0, 0.3306], ["Ag", "4i", 0.3335, 0, 0.8951], ["Zn", "4i", 0.3334, 0, 0.2218]], "relaxed_in": "r²SCAN", "before_relaxation": {"source": "a calculated one from the Alexandria database", "space_group": "C2/m", "cell": {"a": 7.911, "b": 4.662, "c": 8.562, "beta": 91.91}, "sites": [["Mg", "2a", 0, 0, 0], ["Mg", "4i", 0.3328, 0, 0.5719], ["Ag", "4i", 0.0015, 0, 0.3306], ["Ag", "4i", 0.3332, 0, 0.8934], ["Zn", "4i", 0.3333, 0, 0.2219]]}}, "values": {"formation_energy_eV_per_atom": -0.121, "energy_above_hull_meV_per_atom": 44, "cohesive_energy_eV_per_atom": 2.29, "band_gap_eV": 0.0, "states_at_fermi_level_per_eV_per_atom": 0.24, "unenhanced_sommerfeld_coefficient_mJ_per_K2_per_mol_of_atoms": 0.57, "density_g_per_cm3": 6.9, "volume_Å3_per_atom": 16.98, "magnetic_order": "none", "dimensions_of_bonding": 3, "is_polar": false, "nearest_neighbours_Å": {"Mg–Ag": 2.73, "Ag–Zn": 2.76}, "neighbours": {"Mg1": "8 Ag (6 at 2.78 and 2 at 2.79 Å) and 6 Zn (4 at 3.23 and 2 at 3.25 Å)", "Mg2": "4 Ag (1 at 2.73, 2 at 2.76 and 1 at 2.77 Å), 3 Mg (1 at 2.90 and 2 at 2.91 Å) and 4 Zn (1 at 2.96, 2 at 3.16 and 1 at 3.17 Å)", "Ag1": "4 Mg (2 at 2.76, 1 at 2.77 and 1 at 2.79 Å), 3 Zn (1 at 2.79 and 2 at 2.80 Å) and 4 Ag (1 at 2.86, 2 at 3.25 and 1 at 3.27 Å)", "Ag2": "4 Mg (1 at 2.73 and 3 at 2.78 Å), 4 Zn (1 at 2.76, 1 at 2.81 and 2 at 2.82 Å) and 6 Ag at 3.17 to 3.27 Å", "Zn": "7 Ag at 2.76 to 2.82 Å and 7 Mg at 2.96 to 3.25 Å"}, "lowest_mixture_of_other_formulas": [{"formula": "MgAgZn", "space_group": "Imma", "share_of_atoms": 0.667, "formation_energy_eV_per_atom": -0.17, "structure_is_by_analogy": true}, {"formula": "MgAg3", "space_group": "Cmcm", "share_of_atoms": 0.222, "formation_energy_eV_per_atom": -0.13, "structure_is_by_analogy": true}, {"formula": "MgAg", "space_group": "Pm-3m", "share_of_atoms": 0.111, "formation_energy_eV_per_atom": -0.211, "structure_is_from": "the Materials Project"}], "energy_above_that_mixture_meV_per_atom": 44}, "notes_on_the_results": {"notes": ["The crystal's structure is within 0.1 Å of space group P-3m1.", "No lower state came from starting with parallel spins."]}, "run_times": {"relaxation_and_ground_state": ["The learned potential PET-MAD, first guess at the structure, which DFT may not use (9 atoms): 12 s on 4 vCPUs (AMD EPYC).", "r²SCAN single point, 2 runs (9 atoms): 11 s (216 k-points, light settings) and 18 s (60 k-points, spin-polarised) on 4 vCPUs (AMD EPYC).", "r²SCAN single point, 2 runs (9 atoms, 216 k-points, spin-polarised, light settings): 8 s each on 16 vCPUs (AMD EPYC).", "r²SCAN relaxation, 3 runs (9 atoms, 5 steps): from 12 s (256 k-points) to 18 s (605 k-points) on 16 vCPUs (AMD EPYC), summing to 43 s.", "r²SCAN single point with band energies (9 atoms, 324 k-points, bands at 396 k-points): 20 s on 16 vCPUs (AMD EPYC).", "Together these used 24 vCPU-minutes."]}}